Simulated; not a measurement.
{"formula": "LaSc2Pd", "space_group": "P4/mmm", "property": "electric field gradients and quadrupole couplings", "method": {"name": "r²SCAN", "program": "our DFT code", "known_error": "In our tests on 74 crystals, none a known magnet or with a U, 83 quadrupole couplings lay typically 10% from the measured ones, but small ones can be far off, and in four salts with nearly degenerate d orbitals Fe's Mössbauer splittings were mostly 1.6 to 3 times too large."}, "notes": ["The gradients are for atoms at rest. Vzz is the tensor's principal value of largest size. A coupling is the size of eQVzz/h, for the isotope's tabulated quadrupole moment Q (Stone, IAEA, INDC(NDS)-0833, 2021).", "The gradient at Pd is what is left of large parts that cancel. In our repeats of gradients over 0.3 × 10²¹ V/m² that passed our other checks, our DFT code's and VASP's sizes differed by over a quarter at 3 of 36 sites of Pd and 12 of 55 of Pt.", "The gradients are those of the magnetic state, whose order, uneven filling of the orbitals or slight distortion can give a site a gradient or an asymmetry that the structure's symmetry forbids. Where it makes a site's atoms differ, the largest is given. An NQR line leaves out the hyperfine field of that order, which would split it."], "caution": "Some of these results are doubtful; see the notes after them.", "values": {"sites": {"La": {"Vzz_1e21_V_per_m2": -9.33, "asymmetry": 0.0, "isotope": "139La", "quadrupole_coupling_size_MHz": 46.5, "highest_NQR_line_MHz": 9.96}, "Sc": {"Vzz_1e21_V_per_m2": 1.47, "asymmetry": 0.0, "Vzz_axis": "along c (towards a neighbouring Sc)", "isotope": "45Sc", "quadrupole_coupling_size_MHz": 7.82, "highest_NQR_line_MHz": 1.67}, "Pd": {"Vzz_1e21_V_per_m2": -1.03, "asymmetry": 0.0, "isotope": "105Pd", "quadrupole_coupling_size_MHz": 16.4, "highest_NQR_line_MHz": 4.91}}}, "structure": {"cell": {"a": 3.406, "c": 8.219}, "sites": [["La", "1a", 0, 0, 0], ["Sc", "2h", 0.5, 0.5, 0.3114], ["Pd", "1b", 0, 0, 0.5]], "relaxed_in": "r²SCAN", "starting_structure": "a calculated one from the Alexandria database"}, "ground_state": {"method": "r²SCAN", "program": "our DFT code", "energy_above_hull_meV_per_atom": 85, "magnetic_order": "antiferromagnetic"}, "notes_on_the_results": {"notes": ["At La and Pd, a coarser mesh of k-points may change the gradient by up to a quarter, or by 0.04 × 10²¹ V/m² where it is small.", "The remaining notes are on the crystal's structure and ground state.", "DFT often gives a metal weak moments that the real one lacks, so this one's may not be real."]}, "run_times": {"this_property": ["Our DFT code, r²SCAN single point with electric field gradients, 2 runs (4 atoms, spin-polarised): 92 s (4,046 k-points) and 3.3 min (10,368 k-points) on 16 vCPUs (AMD EPYC)."]}}